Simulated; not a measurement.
{"formula": "MgCo4O8", "space_group": "C2", "property": "band gap", "method": {"name": "HSE06, without phonons or spin–orbit coupling", "program": "dft", "known_error": "In our tests on 44 magnetic insulators of 3d metals, HSE06 missed the measured gap, mostly an edge of absorption, by 0.7 eV on average, and was usually too wide."}, "notes": ["Whether the gap is direct is judged in the zone of the magnetic cell, which is twice as large as the crystal's primitive cell and folds its bands.", "Excitations within a partly filled d shell can absorb light far below this gap.", "The remaining notes are on the crystal's structure and ground state.", "r²SCAN+U can choose the wrong magnetic order, or give one to a crystal that really has none.", "With a U, an order of the d orbitals can distort a crystal far more than it really does."], "structure": {"cell": {"a": 7.952, "b": 7.956, "c": 5.693, "beta": 134.27}, "sites": [["Mg", "2a", 0, 0, 0], ["Co", "4c", 0.0008, 0.3805, 0.2477], ["Co", "4c", 0.2456, 0.6258, 0.2462], ["O", "4c", 0.0004, 0.1397, 0.2798], ["O", "4c", 0.0001, 0.6187, 0.7841], ["O", "4c", 0.2212, 0.3631, 0.7158], ["O", "4c", 0.2209, 0.3967, 0.2124]], "relaxed_in": "r²SCAN+U (U = 2.3 eV on Co)", "starting_structure": "a calculated one from the Alexandria database"}, "values": {"band_gap_eV": 2.61, "gap_type": "direct", "least_direct_gap_eV": 2.61, "sizes_of_the_largest_moments_within_atomic_spheres_μB": {"Co": 1.05}}, "ground_state": {"method": "r²SCAN+U", "program": "dft", "energy_above_hull_meV_per_atom": 94, "band_gap_eV": 1.46, "magnetic_order": "antiferromagnetic"}, "notes_on_the_results": {"notes": ["The remaining notes are on the crystal's structure and ground state.", "The crystal's relaxation began in space group F-43m with 13 atoms in the primitive cell, and didn't keep that symmetry."]}, "run_times": {"this_property": ["HSE06 single point with band energies (26 atoms, 36 k-points, bands at 8 k-points, spin-polarised): 2.2 min on 16 vCPUs (AMD EPYC)."]}}